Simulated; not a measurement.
{"stack": "amorphous Al₂O₃ between Ru(0001) electrodes", "model": "The clean cell has 215 atoms and an area of 95 Å², with sides of 9.8 and 9.8 Å. It repeats the electrode and the oxide with no vacuum, so it's a shorted capacitor with two interfaces, whose outer planes of metal are 18.9 Å apart. The electrode is 5 atomic planes of hcp Ru(0001). It has r²SCAN's lattice. The oxide has its exact formula, with no further oxygen for the electrode. So thin a glass lies partly in layers along the electrodes. The learned potential PET-MAD melted the oxide and cooled it over 19 ps to its bulk's density, with springs that kept the electrode whole and the layers from mixing. r²SCAN took the lowest of 3 such stacks, tried 14 local disturbances on it (none of the last round lowered it by over 0.06 eV), and relaxed its atoms and period. It is one model, and a real interface has many structures. A barrier comes from a straight line through the oxide's inner potentials, extended towards the metal, though in a glass they can bend. ", "method": "Plane-wave PAW DFT, with waves that fade out about a cutoff of 510 eV and end at 561, a shifted 2×2×1 k-mesh and 0.2 eV of Gaussian smearing, extrapolated to none. The meta-GGA r²SCAN relaxed all the atoms. The screened hybrid HSE06, the meta-GGA LAK and the GGA PBEsol are single points on its structures. Each functional's last run had a search for lower electronic states, and a free spin unless a note says otherwise. A hybrid gives the oxide the widest gap of these, and is the least suited to the metal. The edges of amorphous Al₂O₃ are the mean highest filled and lowest empty levels of 6 bulk cells of about 110 atoms. They lie in its bands' tails, lack spin–orbit coupling, and in HSE06 scatter by 0.16 and 0.10 eV. Learned potentials quenched those cells, which were picked from more for a low energy and a wide gap, and DFT relaxed them. The edges are lined up by the potential at the oxide's inner atoms, and followed along its slope to 2 Å from the metal's outer plane.", "known_errors": "Against 10 measured barriers for electrons, in stacks with stoichiometric interfaces, HSE06 was 1.34 eV off on average (42% of their size), mostly too low. That failed our check, as it did no better between like cases than predicting no change. Against 8 measured barriers for electrons, in stacks with oxidised interfaces, HSE06 was 0.80 eV off on average (25% of their size), mostly too low. That failed our check, as it did no better between like cases than predicting no change. A defect's shift of the barrier had the measured sign in 9 of 9 cases in HSE06, as a median over sites, though 7 of those medians were under 0.1 eV. No formation energy or size of a shift was checked.", "notes": ["With a free spin HSE06 makes a false magnet of this electrode (0.30 μB on its average atom), so its values here have no spin."], "barriers_from_the_fermi_level_eV": {"interface 1": {"electrons": {"HSE06": 2.42, "LAK": 2.05, "r²SCAN": 2.06, "PBEsol": 1.63}, "holes": {"HSE06": 3.01, "LAK": 2.43, "r²SCAN": 2.31, "PBEsol": 1.99}}, "interface 2": {"electrons": {"HSE06": 2.0, "LAK": 1.63, "r²SCAN": 1.63, "PBEsol": 1.2}, "holes": {"HSE06": 3.43, "LAK": 2.85, "r²SCAN": 2.75, "PBEsol": 2.41}}}, "rise_of_an_electron's_energy_towards_interface_2_eV_per_nm": {"HSE06": {"amorphous Al₂O₃": -0.28}, "LAK": {"amorphous Al₂O₃": -0.28}, "r²SCAN": {"amorphous Al₂O₃": -0.29}, "PBEsol": {"amorphous Al₂O₃": -0.28}}, "bader_electrons_gained_by_the_electrode_per_nm2_of_interface": {"HSE06": 0.07, "LAK": 0.04, "r²SCAN": 0.13, "PBEsol": 0.08}, "states_at_the_fermi_level_per_eV_and_oxide_atom_by_distance_from_interface_1": {"HSE06": {"3 Å": 0.05, "5 Å": 0.001, "8 Å": 0.0, "10 Å": 0.0, "12 Å": 0.0, "14 Å": 0.002, "16 Å": 0.055}, "LAK": {"3 Å": 0.063, "5 Å": 0.001, "8 Å": 0.0, "10 Å": 0.0, "12 Å": 0.0, "14 Å": 0.003, "16 Å": 0.066}, "r²SCAN": {"3 Å": 0.068, "5 Å": 0.001, "8 Å": 0.0, "10 Å": 0.0, "12 Å": 0.0, "14 Å": 0.003, "16 Å": 0.071}, "PBEsol": {"3 Å": 0.079, "5 Å": 0.002, "8 Å": 0.0, "10 Å": 0.0, "12 Å": 0.0, "14 Å": 0.005, "16 Å": 0.082}}, "atoms_with_over_0.2_muB": {"LAK": {"Ru12": 0.25}}, "bonds_from_the_electrode_to_the_oxide_in_r²SCAN": {"interface 1": {"Ru–Al": {"per_nm2": 4.2, "mean_angstrom": 2.7}, "Ru–O": {"per_nm2": 5.3, "mean_angstrom": 2.1}}, "interface 2": {"Ru–Al": {"per_nm2": 8.4, "mean_angstrom": 2.74}, "Ru–O": {"per_nm2": 7.4, "mean_angstrom": 2.18}}}, "structure_in_r²SCAN": {"lattice_angstrom": [[9.751, 0.0, 0.0], [0.375, 9.744, 0.0], [0.039, -0.596, 27.303]], "atoms_angstrom": ["Ru 6.33 10.77 0.06", "Ru 5.90 17.95 0.05", "Ru 5.15 15.29 -0.00", "Ru 4.39 12.69 0.02", "Ru 3.71 10.15 0.03", "Ru 3.32 17.29 0.00", "Ru 2.52 14.73 0.05", "Ru 1.81 12.10 0.04", "Ru 1.07 9.46 -0.08", "Ru 0.71 16.58 0.03", "Ru -0.03 14.00 0.01", "Ru -0.80 11.44 0.01", "Ru -1.16 18.62 -0.01", "Ru -1.89 16.01 -0.01", "Ru -2.70 13.36 -0.03", "Ru 6.69 14.90 2.03", "Ru 5.93 12.32 2.08", "Ru 5.18 9.69 2.08", "Ru 4.80 16.83 2.08", "Ru 4.06 14.23 2.10", "Ru 3.31 11.66 2.12", "Ru 2.93 18.80 2.06", "Ru 2.18 16.21 2.08", "Ru 1.41 13.58 2.13", "Ru 0.68 10.98 2.06", "Ru 0.32 18.14 2.06", "Ru -0.44 15.55 2.08", "Ru -1.20 12.94 2.05", "Ru -1.93 10.34 2.08", "Ru -2.31 17.49 2.05", "Ru 6.32 10.79 4.22", "Ru 5.94 17.92 4.21", "Ru 5.20 15.33 4.21", "Ru 4.44 12.73 4.22", "Ru 3.68 10.13 4.22", "Ru 3.31 17.30 4.20", "Ru 2.56 14.68 4.23", "Ru 1.82 12.07 4.25", "Ru 1.06 9.48 4.23", "Ru 0.67 16.63 4.22", "Ru -0.08 14.03 4.23", "Ru -0.81 11.44 4.21", "Ru -1.18 18.58 4.21", "Ru -1.94 15.98 4.22", "Ru -2.69 13.38 4.21", "Ru 6.68 14.89 6.34", "Ru 5.96 12.29 6.35", "Ru 5.18 9.70 6.32", "Ru 4.81 16.83 6.37", "Ru 4.06 14.25 6.36", "Ru 3.31 11.64 6.40", "Ru 2.92 18.80 6.39", "Ru 2.17 16.21 6.33", "Ru 1.42 13.59 6.39", "Ru 0.67 11.00 6.39", "Ru 0.31 18.14 6.38", "Ru -0.44 15.54 6.37", "Ru -1.18 12.95 6.38", "Ru -1.95 10.36 6.36", "Ru -2.33 17.48 6.39", "Ru 6.26 10.74 8.41", "Ru 5.90 17.93 8.44", "Ru 5.18 15.36 8.41", "Ru 4.44 12.76 8.40", "Ru 3.68 10.11 8.45", "Ru 3.27 17.23 8.41", "Ru 2.58 14.70 8.42", "Ru 1.83 12.06 8.46", "Ru 1.09 9.47 8.42", "Ru 0.68 16.62 8.45", "Ru -0.05 14.06 8.47", "Ru -0.81 11.37 8.44", "Ru -1.17 18.55 8.41", "Ru -1.93 15.98 8.43", "Ru -2.72 13.38 8.41", "Al 2.88 5.12 25.04", "O 14.69 -1.39 16.87", "O 14.32 -1.30 12.78", "Al 19.29 -4.54 12.21", "O 7.15 -3.39 17.34", "Al 10.64 0.99 16.87", "Al 10.39 5.22 15.14", "Al 11.42 3.87 20.14", "O 9.52 -0.95 22.58", "O 2.14 -0.19 17.59", "O 10.01 7.00 14.89", "Al 6.26 2.87 20.94", "Al 12.87 4.57 13.24", "O 6.63 1.67 19.61", "O 3.91 1.97 18.65", "O 1.14 -0.80 24.96", "Al 5.66 3.45 23.89", "O 13.66 -3.80 13.47", "Al 1.22 7.91 16.10", "O 0.03 -3.40 23.73", "O 0.53 4.75 21.16", "O 8.64 -0.51 13.29", "Al 10.35 4.79 22.95", "O 1.97 -4.50 14.75", "O 12.00 0.15 20.48", "Al 12.96 -1.51 20.82", "O 11.40 1.27 23.01", "O 8.65 1.12 10.48", "Al 7.75 0.70 16.46", "O 7.59 -2.97 22.29", "O 6.22 -3.62 11.64", "O 6.38 -3.89 20.18", "O 8.26 -5.80 18.84", "Al 2.99 6.26 18.35", "O 7.58 -1.09 16.42", "O 2.18 -5.10 18.81", "Al 5.03 0.94 23.06", "O 8.54 1.63 15.10", "O 11.95 -2.94 16.75", "Al 17.93 3.21 14.16", "O 2.90 -1.57 14.94", "O 12.12 2.93 13.79", "O 11.26 -7.42 16.42", "Al 8.09 -3.05 24.01", "O 9.79 4.76 16.64", "O 2.70 2.87 21.15", "Al 12.03 -7.02 22.89", "O 8.74 -5.99 23.57", "O 2.59 8.07 22.31", "O 5.03 3.83 20.27", "Al 8.76 7.57 13.73", "O 9.05 6.80 19.77", "O 8.94 4.19 11.11", "O 5.58 -4.69 23.14", "O 5.62 7.43 24.38", "Al 8.14 -4.61 20.23", "O 14.52 -0.06 9.94", "Al 3.75 -2.00 23.41", "Al 7.95 -0.17 23.33", "O 6.33 1.21 12.35", "Al 15.45 6.84 13.01", "Al 9.54 2.49 11.11", "O 6.50 2.37 22.61", "O 11.63 5.04 11.95", "Al 3.05 -8.28 20.26", "Al 5.26 -4.75 19.16", "O 1.77 -5.51 23.58", "O 11.38 0.36 13.19", "Al 12.44 3.09 17.81", "O 7.65 5.70 25.15", "O 9.84 -1.73 17.72", "Al 3.34 2.50 15.25", "O 16.65 3.65 12.93", "O 6.92 -0.95 11.34", "Al 12.44 4.01 10.67", "O -1.08 1.39 23.70", "O 4.63 4.60 25.11", "Al 17.21 -2.54 10.81", "Al 8.53 -1.68 21.06", "Al 5.64 2.28 18.17", "Al 9.23 2.26 19.21", "O 7.40 -5.94 21.20", "Al 5.93 -3.53 21.85", "O 4.51 -2.44 21.81", "Al 15.01 -0.07 11.66", "O 13.69 1.05 12.44", "O 15.99 1.42 16.84", "Al 14.71 -7.09 12.76", "O 4.21 2.43 23.59", "O 6.29 0.21 23.97", "O 9.09 6.77 12.15", "Al 8.42 2.60 22.36", "Al 5.56 4.14 15.88", "Al 2.28 0.40 24.45", "O 4.82 1.02 21.29", "Al 5.27 -1.86 18.54", "O 10.31 -0.14 15.55", "O 9.13 1.95 12.78", "Al 7.76 -5.16 17.15", "O 3.97 3.56 16.62", "O 13.45 0.73 15.18", "Al 6.17 -1.01 25.21", "O 4.54 -0.83 19.74", "O 5.28 5.95 15.82", "Al 9.75 0.67 14.02", "O 13.75 3.64 11.89", "Al 16.40 7.30 16.00", "Al 5.93 5.79 24.89", "Al 11.20 7.77 23.65", "O 16.43 -2.54 14.22", "Al 1.16 -1.00 18.98", "Al 6.14 0.01 20.27", "Al 13.05 -0.29 13.68", "Al 3.48 -0.54 16.37", "O 9.68 -0.58 20.15", "O 5.81 -5.75 17.81", "Al 8.18 -7.07 25.00", "O 7.90 -1.44 24.66", "Al 8.15 -2.07 18.11", "O 4.48 -6.56 14.42", "Al 3.26 -3.35 15.19", "O 11.32 2.51 11.04", "O 7.36 4.02 15.60", "O 9.09 1.18 17.75", "O -0.33 1.82 21.03", "O 15.64 -6.34 10.30", "O 1.25 2.56 19.00", "Al 0.72 0.37 21.55", "O 4.73 6.36 18.60", "O 6.81 3.04 25.15", "O 2.18 -2.32 19.58", "Al 12.10 1.80 12.46", "O 9.10 -5.25 13.80", "Al 7.89 0.48 11.98", "O 7.27 -0.43 21.57", "Al 16.49 -5.31 11.37", "O 2.59 -2.98 24.37", "O 12.56 1.35 25.82", "O 6.85 -1.17 19.02", "O 3.78 -0.23 23.72"]}, "run_times": ["relaxation with r²SCAN (215 atoms): 51 s on 16 vCPUs (AMD EPYC).", "single point with r²SCAN (215 atoms): 568 s on 16 vCPUs (AMD EPYC).", "single point with HSE06 (215 atoms): 897 s on one H200.", "single point with HSE06 (215 atoms): 46 s on one H100.", "single point with LAK (215 atoms): 1,353 s on 16 vCPUs (AMD EPYC).", "single point with PBEsol (215 atoms): 260 s on 16 vCPUs (AMD EPYC)."]}